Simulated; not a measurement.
{"formula": "ZnMoO4", "space_group": "P-1", "property": "pair of antisites", "of": {"defect": "Mo and Zn on each other's sites", "charge": 0}, "method": {"name": "r²SCAN supercell, relaxed in a fixed cell", "program": "dft", "known_error": "It wasn't checked against measurement; in seven tests a larger cell changed it by up to 0.34 eV, and may change it by more where the two atoms aren't neighbours or leave their sites."}, "notes": ["Two nearby atoms of unlike elements, from among Mo and Zn, were exchanged in a supercell of 108 atoms that repeats every 11.4 Å, and all atoms were relaxed in the fixed cell.", "Only the neutral defect was calculated, though in a crystal with a gap a charged one may cost less.", "An element's sites are numbered in the order in which the structure lists them.", "The remaining notes are on the crystal's structure and ground state.", "In a wide-gap oxide of Ti, V, Nb, Ta, Mo or W, the gap in r²SCAN is typically 0 to 15% below the measured edge of absorption, by our tests."], "structure": {"cell": {"a": 6.955, "b": 8.341, "c": 9.695, "alpha": 96.59, "beta": 107.03, "gamma": 101.72}, "sites": [["Zn", "2i", 0.0321, 0.1144, 0.2875], ["Zn", "2i", 0.2537, 0.6951, 0.91], ["Zn", "2i", 0.4661, 0.3054, 0.512], ["Mo", "2i", 0.0224, 0.2962, 0.625], ["Mo", "2i", 0.3003, 0.3969, 0.1602], ["Mo", "2i", 0.4944, 0.0111, 0.2434], ["O", "2i", 0.0221, 0.123, 0.7143], ["O", "2i", 0.0486, 0.268, 0.143], ["O", "2i", 0.1424, 0.272, 0.4837], ["O", "2i", 0.1519, 0.4805, 0.753], ["O", "2i", 0.235, 0.7011, 0.4613], ["O", "2i", 0.2545, 0.5618, 0.0725], ["O", "2i", 0.2642, 0.8668, 0.7625], ["O", "2i", 0.3398, 0.9048, 0.07], ["O", "2i", 0.3506, 0.1374, 0.3179], ["O", "2i", 0.441, 0.2892, 0.0768], ["O", "2i", 0.4466, 0.4776, 0.3501], ["O", "2i", 0.4498, 0.1345, 0.6462]], "relaxed_in": "r²SCAN", "starting_structure": "a measured one from the Crystallography Open Database"}, "values": {"energy_to_exchange_two_nearby_atoms_eV": 3.72}, "ground_state": {"method": "r²SCAN", "program": "dft", "energy_above_hull_meV_per_atom": 0, "magnetic_order": "none"}, "notes_on_the_results": {"notes": ["The cheapest pair is Mo3–Zn1 (3.62 Å), whose exchange takes 3.72 eV.", "The mean distance to the atoms that were nearest to each site goes from 1.77 to 2.31 Å with Zn on Mo3's site (4 O, which end at 1.84 to 3.46 Å) and from 2.02 to 2.04 Å with Mo on Zn1's site (5 O, which end at 1.78 to 2.45 Å). The distances that shorten by 0.4 Å or more, to under 3.6 Å, are 1 Mo–O from 3.92 to 1.68 Å, 1 Mo–O from 4.01 to 2.10 Å, 1 Mo–Zn from 3.72 to 3.11 Å, 1 Zn–Zn from 3.74 to 3.31 Å, 1 Mo–O from 4.08 to 3.12 Å, 2 Mo–O from 4.43 to 3.39 Å and 16 more, which may include new bonds. Besides, 1 Zn and 4 O move by 0.6 to 2.7 Å.", "The crystal's gap in r²SCAN is 3.90 eV, and the swap leaves 4.0 electrons in it, about 0.4 eV above the valence band, and 2.0 electrons in it, about 0.9 eV above the valence band, and 2.0 empty states in it, about 3.1 eV above the valence band. Further empty levels lie down to about 0.3 eV under the conduction band.", "A learned potential (PET-OMat) gave DFT its first guesses. It also pushed the atoms around this pair to look for other minima, and the lowest that it reached in that way led DFT to the form that counts. Also relaxed: Mo3–Zn1 (3.62 Å) from its first guess, 0.56 eV higher; Mo1–Zn2 (3.80 Å), 1.48 eV higher. Further pairs were relaxed only with that potential, which puts Mo3–Zn2 (3.45 Å), Mo2–Zn3 (3.53 Å), Mo2–Zn2 (3.61 Å) and 5 more higher, though it can misrank them, but can't rule out Mo3–Zn2 (3.64 Å), Mo2–Zn2 (3.66 Å), Mo2–Zn2 (3.57 Å) and 4 more."]}, "run_times": {"this_property": ["The learned potential PET-OMat, relaxations of a supercell with an antisite pair (108 atoms, 17 defect positions): 5.7 min on 16 vCPUs (AMD EPYC).", "r²SCAN relaxation in a fixed cell, 4 runs (108 atoms, 4 k-points): from 53 s (8 steps) to 2.4 min (14 steps) on 16 vCPUs (AMD EPYC), summing to 5.9 min.", "r²SCAN single point, 8 runs: from 14 s (36 atoms, 36 k-points) to 62 s (108 atoms, 12 k-points) on 16 vCPUs (AMD EPYC), summing to 6.2 min.", "r²SCAN single point (36 atoms, 12 k-points): 20 s on 4 vCPUs (AMD EPYC).", "Together these used 4.8 vCPU-hours.", "Its runs, timed or not, include those on the perfect crystal."]}}